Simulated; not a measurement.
{"formula": "Ba3BiN", "space_group": "P6_3/mmc", "property": "Seebeck coefficient against doping and temperature", "of": {"carriers": "holes"}, "method": {"name": "Boltzmann equation at a constant relaxation time, on HSE06's bands with spin–orbit coupling", "program": "The DFT code and BoltzTraP2 26.3.1", "known_error": "In our tests on 16 doped crystals with gaps under 1 eV in r²SCAN, it missed 66 measured coefficients by 20 μV/K in the median, and nine in ten by under 70. Our tests had bands that were fitted to HSE06's levels at fewer k-points."}, "notes": ["Each mass is that of one parabolic band with as many holes and the same conductivity or Seebeck coefficient. Those are of the holes alone, and count the undoped crystal's own among them.", "The values without an axis are for grains of all orientations side by side.", "While one sign of carrier conducts, the coefficient depends on how the relaxation time changes with energy, and not on its length. The second set of values has scattering in proportion to the density of states, which in doped crystals missed measurements by more, nearly always falling short, and sometimes had the wrong sign.", "The highest power factor is sought among the dopings of 10¹⁷ to 10²¹ per cm³ that give the coefficient the carriers' own sign, and leave the Fermi level within 0.5 eV of the gap.", "Doping only moves the Fermi level in the static crystal's bands, which is crude at 10²¹ per cm³. Phonon drag and polarons are left out, and whether the crystal can be so doped or so heated isn't calculated.", "The remaining notes are on the crystal's structure and ground state.", "Without spin–orbit coupling, the gap in r²SCAN+rVV10 of a compound of Pb, Bi or Po can be far wider than the real one, as it is in PbTe and Bi₂Te₃.", "With spin–orbit coupling a gap in r²SCAN+rVV10 is usually too narrow, so it needn't be nearer the real one than the gap without."], "caution": "Some of these results are doubtful; see the notes after them.", "structure": {"cell": {"a": 7.616, "c": 6.668}, "sites": [["Ba", "6h", 0.8413, 0.6826, 0.25], ["Bi", "2c", "1/3", "2/3", 0.25], ["N", "2a", 0, 0, 0]], "relaxed_in": "r²SCAN+rVV10", "starting_structure": "a calculated one from the Materials Project"}, "values": {"net_doping_per_cm3": [1e+18, 1e+19, 1e+20, 1e+21], "seebeck_coefficient_microvolt_per_K": {"300 K": [369, 184, 60, 26], "600 K": [469, 276, 117, 51], "900 K": [526, 342, 169, 74]}, "seebeck_coefficient_with_scattering_by_density_of_states_microvolt_per_K": {"300 K": [313, 132, 18, -15], "600 K": [402, 209, 50, -29], "900 K": [454, 263, 86, -27]}, "seebeck_coefficient_by_axis_microvolt_per_K": {"a": {"300 K": [370, 184, 61, 25], "600 K": [471, 278, 119, 49], "900 K": [527, 345, 172, 71]}, "c": {"300 K": [368, 182, 56, 28], "600 K": [464, 270, 109, 59], "900 K": [519, 334, 161, 83]}}, "conductivity_over_relaxation_time_1e18_per_ohm_m_s": {"300 K": [0.1, 0.99, 7.6, 35], "600 K": [0.087, 0.84, 6.9, 33], "900 K": [0.072, 0.69, 6.0, 30]}, "conductivity_over_relaxation_time_by_axis_1e18_per_ohm_m_s": {"a": {"300 K": [0.12, 1.1, 9.0, 43], "600 K": [0.1, 0.99, 8.2, 41], "900 K": [0.085, 0.82, 7.1, 37]}, "c": {"300 K": [0.07, 0.67, 4.9, 18], "600 K": [0.058, 0.56, 4.4, 18], "900 K": [0.046, 0.45, 3.7, 18]}}, "undoped_seebeck_coefficient_microvolt_per_K": {"600 K": 235, "900 K": 143}, "undoped_seebeck_coefficient_with_scattering_by_density_of_states_microvolt_per_K": {"600 K": 518, "900 K": 394}, "undoped_seebeck_coefficient_by_axis_microvolt_per_K": {"a": {"600 K": 190, "900 K": 131}, "c": {"600 K": 418, "900 K": 191}}, "undoped_conductivity_over_relaxation_time_1e18_per_ohm_m_s": {"600 K": 0.00026, "900 K": 0.013}, "undoped_conductivity_over_relaxation_time_by_axis_1e18_per_ohm_m_s": {"a": {"600 K": 0.00031, "900 K": 0.015}, "c": {"600 K": 0.00015, "900 K": 0.0075}}, "undoped_carriers_of_each_sign_per_cm3": {"600 K": 1900000000000000.0, "900 K": 1.1e+17}, "fermi_level_below_the_valence_band_top_eV": {"300 K": [-0.04, 0.03, 0.17, 0.48], "600 K": [-0.15, -0.03, 0.15, 0.46], "900 K": [-0.29, -0.11, 0.11, 0.42]}, "conductivity_mass_in_electron_masses": {"300 K": [0.27, 0.29, 0.37, 0.8], "600 K": [0.33, 0.33, 0.41, 0.85], "900 K": [0.4, 0.41, 0.47, 0.93]}, "seebeck_mass_in_electron_masses": {"300 K": [0.38, 0.39, 0.44, 0.85], "600 K": [0.41, 0.42, 0.47, 0.86], "900 K": [0.47, 0.48, 0.53, 0.85]}, "highest_power_factor_over_relaxation_time_1e10_W_per_m_K2_s": {"300 K": 3.5, "600 K": 9.6, "900 K": 18}, "doping_at_that_power_factor_per_cm3": {"300 K": 2e+19, "600 K": 7e+19, "900 K": 3e+20}, "seebeck_coefficient_at_that_power_factor_microvolt_per_K": {"300 K": 139, "600 K": 136, "900 K": 119}, "gap_of_these_bands_eV": 0.99}, "ground_state": {"method": "r²SCAN+rVV10", "program": "dft", "energy_above_hull_meV_per_atom": 0, "magnetic_order": "none"}, "notes_on_the_results": {"notes": ["HSE06's levels were calculated at every k-point. A rough fit to them, from r²SCAN's bands, served only to choose the first of those k-points.", "The bands have a gap of 0.99 eV, against a gap of 0.76 eV in r²SCAN with spin–orbit coupling.", "Within 0.3 eV of their top, the valence bands have maxima at Γ (one valley, shared by 2 bands).", "The sums count the calculated bands' states within 1.2 eV of the band edges, with BoltzTraP2's limit on the Fermi function's argument (fd._FD_XMAX) set to 60. For the second set, our script finds the mean squared velocity at each energy in bins of 0.005 meV, on up to eight randomly shifted k-meshes.", "BoltzTraP2 interpolated the bands from 45 k-points that symmetry leaves distinct, and misses further points near the edges by about 2 meV. As a check, the sums were repeated with those further points in the interpolation, with other random shifts. That changes the given tables of Seebeck coefficients and conductivities by 3% or less, with a coefficient's size taken as at least 86 μV/K and at most 500.", "The undoped crystal's own electrons and holes change the coefficient by 10 μV/K or more up to 10¹⁸ per cm³ at 900 K, and the second set's often at heavier doping and lower temperature too. Those values hang on the gap, and on giving electrons and holes the same relaxation time.", "The undoped values hang on the gap, and the coefficient above all on the assumption that electrons and holes have the same relaxation time. At 600 K they hold only for a perfect crystal, since a real one's defects can outnumber so few carriers. At 300 K so few carriers cross the gap that they aren't given.", "The remaining notes are on the crystal's structure and ground state.", "Learned potentials relaxed some other structures of this formula and put them higher, and DFT didn't calculate them, so one may still be lower."]}, "run_times": {"this_property": ["r²SCAN single point, 2 runs (10 atoms): 8 s (36 k-points) and 10 s (150 k-points) on 4 vCPUs (AMD EPYC).", "r²SCAN single point with band energies, 2 runs (10 atoms, 36 k-points): 7 s (bands at 3 k-points) and 13 s (bands at 28 k-points) on 4 vCPUs (AMD EPYC).", "r²SCAN+SOC single point with band energies, 4 runs (10 atoms, 36 k-points): from 9 s (bands at 9 k-points) to 24 s (bands at 40 k-points) on 16 vCPUs (AMD EPYC), summing to 60 s.", "r²SCAN+SOC single point with band energies (10 atoms, 36 k-points, bands at 3 k-points): 20 s on 4 vCPUs (AMD EPYC).", "Gaussian-process model of a hybrid's correction to the bands, 4 runs: 1 s each on 4 vCPUs (Intel Xeon), summing to 4 s.", "HSE06+SOC single point with band energies, 5 runs (10 atoms, 3×3×3 k-mesh, light settings): from 1.8 min (bands at 3 k-points) to 22 min (bands at 65 k-points) on 16 vCPUs, summing to 32 min.", "BoltzTraP2, band interpolation and Boltzmann transport, 2 runs (10 atoms, 12 bands): 23 s (45 irreducible k-points) and 24 s (65 irreducible k-points) on 4 vCPUs (Intel Xeon).", "BoltzTraP2, band interpolation and search for valleys (10 atoms, 12 bands, 45 irreducible k-points): 5 s on 4 vCPUs (Intel Xeon).", "Together these used 8.9 vCPU-hours."]}}